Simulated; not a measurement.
{"formula": "CdGeN2", "space_group": "I-42d", "property": "point defect", "of": {"defect": "Ge on Cd's site"}, "method": {"name": "HSE06 supercell at one k-point, with the atoms held where r²SCAN left them after a search in PBEsol, and corrected for its size", "program": "VASP 6.6.1, with our DFT code for the band gap and the permittivities, and pydefect 0.10.1 for the correction"}, "notes": ["Charges from +2 to 0 were calculated, in a supercell of 64 atoms whose images lie 9.8 Å apart. There, at one mean-value k-point, away from Γ, VASP relaxed nine defect structures with PBEsol, and then, with r²SCAN, the best at each charge that the defect held. A relaxation stops, often at its first step in the second functional, once it is predicted to gain under 4 meV more in the first or 8 meV in the second, and that gain is counted. One that runs out of steps may have up to 50 meV left. The size correction (after Kumagai and Oba) uses a static permittivity of 11.3 to 12.5 by axis.", "Only the nearest neighbours are listed, so longer bonds may be left out.", "A shallow level's depth isn't the hybrid's own, since the model takes its mass and permittivity from the study in r²SCAN.", "The remaining notes are on the crystal's structure and ground state.", "The gap in r²SCAN is typically 20 to 30% too narrow, by our tests."], "caution": "Some of these results are doubtful; see the notes after them.", "values": {"host_band_gap_eV": 2.02, "stable_charges": [2, 1, 0], "further_charges_may_be_stable": true, "transition_levels": [{"charges": "+2/+1", "above_valence_band_eV": 1.96, "below_conduction_band_eV": 0.06, "kind": "shallow donor"}, {"charges": "+1/0", "above_valence_band_eV": 2.01, "below_conduction_band_eV": 0.02, "kind": "shallow donor"}]}, "structure": {"cell": {"a": 4.92, "c": 8.624}, "sites": [["Cd", "4a", 0, 0, 0], ["Ge", "4b", 0, 0, 0.5], ["N", "8d", 0.3186, 0.25, 0.125]], "relaxed_in": "r²SCAN", "starting_structure": "a calculated one from the Materials Project"}, "ground_state": {"method": "r²SCAN", "program": "our DFT code", "energy_above_hull_meV_per_atom": 10, "magnetic_order": "none"}, "notes_on_the_results": {"notes": ["VASP then ran HSE06 on two of the defect's structures and on the perfect cell, with the atoms held. Those are the states that were stable in r²SCAN or might become so, and the hybrid hasn't tested any other charge. The valence-band top is the perfect cell's highest level, moved by r²SCAN's step from its k-point to the true top, and the gap of 2.0 eV is HSE06's by our DFT code.", "As the Fermi level rises through the gap, the defect's charge goes from +2 to +1, then 0. (+2/+1) is shallow: no deeper state of its electron was found, and a hydrogen-like model with a calculated band mass of 0.16 free-electron masses binds it by roughly 0.063 eV. (+1/0) is shallow: no deeper state of its electron was found, and a hydrogen-like model with a calculated band mass of 0.16 free-electron masses binds it by roughly 0.016 eV. No negative state was found to be stable in the gap.", "Counting from the valence-band top, the study from r²SCAN's energies, in the same gap, has (+2/+1) shallow, about 0.063 eV from the conduction-band bottom by a hydrogen-like model; (+1/0) shallow, about 0.016 eV from the conduction-band bottom by a hydrogen-like model.", "At a charge of +2, it has 4 N at 1.96 Å, where Cd had 4 N at 2.27 Å.", "No run was made at a negative charge, since the search stops where PBEsol shows no level of the defect's own for more electrons, so such a state isn't ruled out.", "The remaining notes are on the crystal's structure and ground state.", "The crystal lies 10 meV per atom above another structure of this formula, one from the Materials Project in space group Pna2_1."], "on_the_method": {"known_error": "This sort of defect wasn't checked systematically, but donors' levels deeper than 0.1 eV were 0.3 eV from measured ones on average, and anion vacancies' 0.5 eV."}}, "run_times": {"this_property": ["Our DFT code, r²SCAN single point (8 atoms, 5×5×5 k-mesh): 8 s on 4 vCPUs (AMD EPYC).", "Our DFT code, HSE06 single point with band energies (8 atoms, 128 k-points, bands at 1 k-point): 18 s on 16 vCPUs (AMD EPYC).", "Our DFT code, r²SCAN single point with band energies (8 atoms, 6×6×6 k-mesh, bands at 4 k-points): 10 s on 4 vCPUs (AMD EPYC).", "Our DFT code, r²SCAN DFPT Γ-point phonons, permittivity and Born charges with their ground state (8 atoms, 200 k-points, 600-point k-mesh for the density and further k-points of its own for the field's response): 42 s on 16 vCPUs (AMD EPYC).", "pydefect, finite-size charge corrections, 8 runs: 1 to 3 s each on 4 vCPUs, summing to 18 s.", "Its runs, timed or not, include those on the perfect crystal, and the semilocal search for the defect's structures."]}}